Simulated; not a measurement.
{"formula": "Ta2Ru5AlB2", "space_group": "P4/mbm", "property": "orbital make-up of the electronic states", "method": {"name": "r²SCAN, with Löwdin's projections of the states", "program": "our DFT code", "known_error": "In our tests on 61 crystals, our DFT code and VASP agreed within 0.05 eV on a centre and 1 point on a share nine times in ten, but another choice of orbitals often changes a share by 10 to 60% of itself, and typically moves a centre by 0.1 eV, or by 0.3 for an early metal's d and 0.7 for a metal's p."}, "notes": ["Our DFT code projects the states on free atoms' orbitals, made orthogonal by Löwdin's method, and our own script averages over energy, so counts and shares are approximate.", "A shell's centre is the mean energy of the middle 80% of its filled states, over all its element's atoms, and its marks are the means around their 10% and 90% points. Its count includes its share of the bonds, so a formally empty shell has one too.", "Energies are from the Fermi level, and states are counted down to −12 eV, or −17 for Ta 5d, Al 3p and B 2p. A shell may have gaps between its marks, so its centre is a mean and needn't be a level. Weight in a distant band can pull a mark far out, and the centre too.", "Densities of states are of both spins, and are converged to about 5%, except beside narrow peaks and in dips. Those at the Fermi level are averaged over about 0.1 eV, so beside a steep edge they take in its tail.", "The rest of the states lies in shells that aren't named, such as most elements' outer s, or in no orbital, as between the atoms. Most metals' empty p shells aren't projected on, so their neighbours' counts and shares take in part of that weight.", "These states are calculated without spin–orbit coupling, which would split Ta 5d."], "structure": {"cell": {"a": 9.215, "c": 2.99}, "sites": [["Ta", "4g", 0.1771, 0.6771, 0], ["Ru", "2c", 0, 0.5, 0.5], ["Ru", "8j", 0.0697, 0.2147, 0.5], ["Al", "2a", 0, 0, 0], ["B", "4g", 0.3751, 0.8751, 0]], "relaxed_in": "r²SCAN", "starting_structure": "a calculated one from the Alexandria database"}, "values": {"filled_shells": {"Ta 5d": {"electrons_per_atom": 3.7, "centre_eV": -2.98, "lower_mark_eV": -5.8, "upper_mark_eV": -0.8}, "Ru 4d": {"electrons_per_atom": 7.3, "centre_eV": -2.92, "lower_mark_eV": -5.8, "upper_mark_eV": -0.8}, "Al 3p": {"electrons_per_atom": 2.2, "centre_eV": -3.45, "lower_mark_eV": -6.6, "upper_mark_eV": -1.1}, "B 2p": {"electrons_per_atom": 2.4, "centre_eV": -4.52, "lower_mark_eV": -6.6, "upper_mark_eV": -1.7}}, "states_at_the_fermi_level_per_eV_per_atom": 0.38, "mean_states_per_eV_per_atom_in_ranges_from_the_fermi_level": {"−1.5 to 0 eV": 0.81, "−0.3 to 0 eV": 0.5, "0 to 0.3 eV": 0.29, "0 to 1.5 eV": 0.3}, "shares_at_the_fermi_level_percent": {"Ru 4d": 61, "Ta 5d": 23, "B 2p": 4, "Al 3p": 2, "the rest": 10}, "states_at_the_fermi_level_per_eV_per_atom_of_its_element": {"Ta 5d": 0.44, "Ru 4d": 0.46, "Al 3p": 0.09, "B 2p": 0.074}}, "ground_state": {"method": "r²SCAN", "program": "our DFT code", "energy_above_hull_meV_per_atom": 0, "magnetic_order": "none"}, "notes_on_the_results": {"notes": ["Within 1.5 eV of the Fermi level the density of states, per eV and atom and averaged over about 0.1 eV, is highest (1.20) at −1.00 eV. Within 1.5 eV of the Fermi level it is lowest (0.13) at +0.90 eV."]}, "run_times": {"this_property": ["Our DFT code, r²SCAN single point with density of states (20 atoms, 192 k-points, 1,078-point k-mesh for the density of states): 32 s on 16 vCPUs (AMD EPYC)."]}}